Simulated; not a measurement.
{"formula": "RhF3", "space_group": "R-3c", "property": "relaxed structure and formation energy", "method": {"name": "r²SCAN", "program": "dft", "known_error": "On oxides and halides in our tests, it missed measured formation enthalpies by 0.07 eV per atom and volumes by 1% on average. Its competing phases and elements may have used any of our builds. Put on one zero, their energies agreed within 0.13 meV per atom in nine of ten, but about one magnetic run in fifty ended in another state."}, "notes": ["A learned potential took the relaxation's first steps, and DFT finished it. No distortion of lower symmetry was looked for, except any that an order of spins or orbitals brings, so the crystal may be unstable against one.", "The hull is built from a list of measured and predicted phases of these elements, in the same method. Most of those were relaxed by a learned potential and then loosely by DFT, which in a few left the potential's cell as it was.", "In our tests the cohesive energies of 22 transition metals missed by 0.4 eV per atom on average, and a compound carries its elements' errors in proportion.", "The formation energy is relative to fcc Rh and F₂ molecules.", "In our tests on compounds of Rh, Ir, Pd, Pt or Au with oxygen or a halogen, the gap in r²SCAN was typically 30 to 50% narrower than HSE06's, which may itself be too wide."], "structure": {"cell": {"a": 4.884, "c": 13.603}, "sites": [["Rh", "6b", 0, 0, 0], ["F", "18e", 0.3344, 0, 0.25]], "relaxed_in": "r²SCAN", "before_relaxation": {"source": "a measured one from the Crystallography Open Database", "space_group": "R-3c", "cell": {"a": 4.874, "c": 13.58}, "sites": [["Rh", "6b", 0, 0, 0], ["F", "18e", 0.333, 0, 0.25]]}}, "values": {"formation_energy_eV_per_atom": -1.811, "energy_above_hull_meV_per_atom": 0, "cohesive_energy_eV_per_atom": 3.83, "band_gap_eV": 1.37, "gap_is_direct": false, "least_direct_gap_eV": 1.51, "density_g_per_cm3": 5.67, "volume_Å3_per_atom": 11.71, "magnetic_order": "none", "dimensions_of_bonding": 3, "is_polar": false, "nearest_neighbours_Å": {"Rh–F": 1.98}, "neighbours": {"Rh": "6 F at 1.98 Å [RhF₆ octahedron]", "F": "2 Rh at 1.98 Å (132° apart)"}, "shortest_distances_of_other_pairs_Å": {"Rh–Rh": 3.62}, "lowest_mixture_of_other_formulas": [{"formula": "RhF4", "space_group": "Fdd2", "share_of_atoms": 0.938, "formation_energy_eV_per_atom": -1.646, "structure_is_by_analogy": true}, {"formula": "Rh", "share_of_atoms": 0.062}], "energy_above_that_mixture_meV_per_atom": -268}, "measured": ["Measured at an unlisted temperature: a = 4.874 Å and c = 13.580 Å (Hepworth et al., Acta Crystallographica 10, 63, 1957; COD 2310599). The relaxed volume is 0.6% larger. In the measured cell, the relaxed fractional coordinates put every atom within 0.01 Å of its measured place.", "Measured: formation enthalpy -143.6 kcal/mol (298 K).", "Measured: formation enthalpy -1.557 eV/atom (298 K).", "Measured: volume 11.64 Å³/atom (diffraction)."], "notes_on_the_results": {"notes": ["Through its 6 F, Rh shares corners with 6 Rh (Rh–F–Rh 132°).", "Learned potentials relaxed some other structures of this formula and put them higher, and DFT didn't calculate them. The nearest are in space groups Cmc2_1, C2/c and P321, and are estimated to lie about 90, 100 and 135 meV per atom higher.", "The relaxed crystal is itself among the listed phases, one from the Materials Project, and the Materials Project or the COD lists a sample in its space group.", "No moments survive from a start with parallel spins.", "The band gap is indirect, from Γ to the zone-boundary point k = (0, 0.5, 1). The least direct gap lies at Γ. Here k is in the reciprocal axes of the conventional cell."]}, "run_times": {"relaxation_and_ground_state": ["r²SCAN single point, 2 runs (8 atoms): 7 s (100 k-points, spin-polarised) and 7 s (432 k-points) on 4 vCPUs (AMD EPYC).", "r²SCAN relaxation (8 atoms, 100 k-points, 5 steps): 7 s on 4 vCPUs (AMD EPYC).", "r²SCAN single point with band energies, 2 runs (8 atoms, 100 k-points): 7 s (bands at 22 k-points) and 8 s (bands at 90 k-points) on 4 vCPUs (AMD EPYC).", "Together these used 2.4 vCPU-minutes."]}}